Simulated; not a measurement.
{"material": "amorphous SiO₂/largely crystalline HfO₂ with an oxide layer of Mg, at 3.6×10¹⁴ cations/cm²", "family": "thinner and thicker dipole layers between amorphous silica and largely crystalline hafnia", "design": {"dopant": "Mg", "codopant": null, "share": 50, "cations": 4}, "added_cations_1e14_per_cm2": {"Mg": 3.63}, "method": "Learned potentials made this structure. NEP89 quenched the two films, and PET-MAD relaxed them, and then, with every mass set to 25 u, melted the middle of the stack at 5000 K, held it at 3200 K for 4.5 ps, cooled it to 1400 K in 9 ps and then to 100 K, and relaxed it. r²SCAN at 500 eV (PAW, Γ point, dipole correction) then relaxed it for up to 12 steps, towards 0.12 eV/Å. Atoms tagged 0 stayed where the potentials put them, and those tagged 2 moved as one body. The undoped stacks' and crystalline oxides' values were calculated beforehand in the DFT code, with the same PAW files. A threshold shift is the vacuum step of a blank, which is the same stack with a layer of HfO₂, less this stack's. The blank's layer has as many cations as this one. What HSE06 adds to the blank is taken from a blank with eight. No cell was tested for whether bonds still join the silica to the hafnia.", "check_against_measurements": "At this dose the method failed its check. With La, Al and Y, mean shifts from the blank were 0.165 V off, where predicting no shift gives 0.166, though the three came out in the measured order. From the stack with no layer, which wasn't the check's zero, they were 0.05 V off. The measured values were interpolated or scaled from other doses, and the other elements and quantities are unchecked at this one. Measured with Mg alone, in other stacks: −0.2 V (Ritzenthaler et al., ICICDT 2015) and −0.5 V (Sato et al., VLSI Symposium 2008), both at unknown doses.", "limits": "There is no silicon channel, gate metal or fixed charge, and the layer was put at the interface by hand. The potentials have no explicit long-range electrostatics. PET-MAD's energies favour large dipoles more than r²SCAN's do, so it probably exaggerates differences between layers. The slab's free faces can set its gap. The melt's height is fixed by an assumed volume for each oxide, which the added thickness mostly repeats.", "note": "This is one small glass. Its step scatters from glass to glass by 0.6 to 1.2 V, depending on the layer, so only the mean of many is a prediction. A state's shares are as the DFT code divides it among the atoms, and another division would give other shares.", "zero_of_the_shifts": "The blank only adds HfO₂ to HfO₂, which should shift nothing, yet its vacuum step lies 0.21 ± 0.05 V from that of the stack with no layer, for an unknown cause. So the zero of these shifts is unsure by about that much, and those from the blank were mostly more negative than the measured ones.", "threshold_shift_of_all_cells_V": {"mean": -0.235, "standard_error": 0.078, "cells": 127, "mean_from_the_stack_with_no_layer": -0.021}, "r2SCAN": {"vacuum_step_hafnia_less_silica_eV": -0.996, "slab_gap_eV": 4.065, "highest_filled_state_shares": {"Si": 0.0, "O": 0.95, "Hf": 0.05, "Mg": 0.0}, "lowest_empty_state_shares": {"Si": 0.02, "O": 0.49, "Hf": 0.47, "Mg": 0.02}, "threshold_shift_V": -0.944, "largest_force_left_eV_per_angstrom": 0.088, "dopants": {"Mg": {"effective_coordination_number": 4.11, "oxygen_bond_angstrom": 1.992, "share_of_its_oxygens_on_Si": 0.43, "share_of_its_oxygens_on_Hf": 0.79}}, "Si_O_Si_bridges": 41, "oxygens_on_one_Si": 14, "O_O_bonds": 0}, "structure_from_the_learned_potentials": {"cell_angstrom": [10.5, 10.5, 27.0], "elements": "Si O O Si O O O O O O O O O O Si O O O O Si O Si O Si O O O Si O O Si O Si Si O O O O O Si O O Si Si Si Si Si O O O O O O Si Si O O O Si Si Si Si O O O O O O Si Si O O O O O Hf O O Hf Hf O O O Hf Hf O Hf O Hf O O Hf O O O O O O O O O O Hf Hf O Hf O Hf Hf Hf O O Hf O O O O O O O O Hf O O O O O O Hf O O Hf O Hf Hf O Hf O Hf Hf Hf O O O O Mg Mg O Mg Mg O O", "tags": "01100000110010110111111101010010011001101110101111100110110000110000011012222112121222122211122222122121112111112111221112112121122211112221212211111111", "positions_angstrom": [[5.218, 5.362, 7.792], [1.384, 6.131, 11.446], [8.118, 3.681, 9.212], [4.324, 3.213, 5.904], [1.137, 1.319, 5.719], [6.629, 0.207, 5.922], [0.399, 10.289, 7.873], [4.559, 6.758, 7.233], [1.711, 5.551, 8.876], [2.152, 4.583, 16.408], [2.836, 3.386, 5.262], [2.194, 7.564, 6.449], [0.833, 8.06, 9.682], [7.838, 1.337, 8.039], [1.737, 3.892, 8.883], [9.74, 5.906, 9.811], [4.456, 1.588, 6.032], [9.146, 9.512, 9.554], [5.446, 9.191, 12.994], [9.843, 6.055, 14.511], [5.31, 5.426, 9.378], [4.045, 10.154, 9.119], [3.296, 1.066, 9.464], [7.24, 5.458, 13.045], [0.028, 6.51, 5.301], [1.995, 9.922, 15.964], [10.154, 7.907, 7.454], [0.804, 6.439, 9.983], [5.563, 3.87, 5.027], [4.366, 4.037, 7.326], [4.195, 2.362, 10.029], [4.326, 9.26, 6.081], [7.028, 4.199, 5.729], [9.455, 4.586, 8.885], [8.881, 9.97, 12.193], [3.38, 8.829, 8.445], [7.637, 2.713, 5.937], [4.416, 9.768, 10.647], [5.733, 2.508, 9.454], [1.472, 2.885, 5.998], [4.191, 4.97, 11.835], [7.829, 1.225, 10.531], [5.504, 8.843, 11.367], [0.607, 7.782, 6.131], [5.886, 8.063, 14.208], [0.201, 0.11, 6.252], [8.241, 10.142, 10.735], [5.087, 7.332, 11.128], [0.181, 0.237, 14.366], [6.819, 4.06, 13.745], [4.319, 2.136, 11.635], [1.792, 2.91, 7.59], [9.182, 0.542, 5.941], [5.291, 5.743, 10.958], [7.366, 2.222, 9.318], [9.522, 5.233, 7.35], [6.788, 5.314, 11.489], [3.069, 3.515, 9.747], [10.381, 8.952, 8.686], [7.81, 1.194, 6.437], [5.103, 0.162, 6.474], [3.623, 8.076, 7.02], [0.181, 3.575, 9.306], [9.251, 5.144, 15.84], [5.194, 0.178, 8.081], [0.514, 9.245, 5.417], [6.644, 5.122, 7.024], [0.252, 3.848, 5.525], [9.777, 5.136, 5.763], [1.645, 0.643, 14.907], [4.043, 1.916, 17.321], [8.309, 4.967, 5.042], [9.418, 7.611, 17.528], [5.47, 8.489, 20.148], [5.471, 5.77, 19.964], [1.973, 7.025, 21.545], [1.972, 5.771, 19.964], [5.498, 4.214, 16.242], [8.783, 5.802, 17.827], [5.468, 1.769, 21.537], [7.027, 1.696, 17.117], [3.718, 0.476, 21.902], [1.457, 3.078, 12.123], [7.219, 9.607, 20.434], [0.22, 4.362, 20.451], [1.967, 3.244, 20.155], [3.592, 8.662, 16.634], [7.217, 2.917, 21.971], [8.967, 1.769, 21.539], [8.97, 3.248, 20.158], [10.12, 7.601, 14.867], [0.336, 3.728, 16.187], [3.398, 3.995, 14.089], [7.219, 8.171, 21.967], [1.963, 0.521, 19.95], [8.974, 5.776, 19.97], [8.967, 0.522, 19.951], [1.972, 8.491, 20.147], [8.961, 9.972, 16.227], [0.218, 2.916, 21.973], [5.468, 0.518, 19.949], [6.994, 6.762, 17.198], [3.72, 4.359, 20.444], [8.751, 10.192, 14.15], [0.222, 4.828, 18.061], [5.564, 5.506, 17.811], [3.721, 8.173, 21.966], [2.265, 5.87, 17.925], [6.834, 2.716, 15.376], [2.093, 4.723, 12.714], [4.061, 6.913, 17.614], [2.788, 0.561, 13.745], [5.471, 7.023, 21.546], [3.927, 9.637, 18.325], [1.668, 2.168, 15.553], [0.02, 9.984, 18.228], [7.217, 0.475, 21.906], [3.723, 5.728, 21.918], [7.216, 9.877, 18.281], [9.685, 2.351, 16.959], [0.619, 5.044, 14.25], [3.721, 9.608, 20.43], [7.288, 4.504, 18.372], [3.757, 4.516, 18.349], [7.221, 5.728, 21.924], [5.005, 10.103, 16.058], [8.971, 8.494, 20.156], [1.743, 7.572, 16.98], [8.871, 0.722, 17.841], [5.47, 3.244, 20.152], [0.228, 5.729, 21.927], [1.967, 1.769, 21.538], [6.309, 6.653, 13.595], [3.684, 3.297, 15.981], [5.348, 0.575, 17.801], [5.12, 2.111, 14.655], [0.222, 9.61, 20.432], [0.215, 0.475, 21.907], [8.973, 7.026, 21.552], [0.201, 8.812, 16.58], [7.22, 4.362, 20.449], [7.828, 1.364, 14.319], [3.718, 2.917, 21.967], [0.225, 8.172, 21.966], [4.543, 7.833, 15.036], [7.606, 8.555, 16.83], [2.512, 1.537, 12.11], [8.781, 5.856, 13.299], [4.948, 3.471, 12.996], [4.677, 0.246, 14.229], [7.205, 8.784, 14.821], [6.914, 9.199, 10.721]]}, "structure_after_r2SCAN": {"cell_angstrom": [10.5, 10.5, 27.0], "elements": "Si O O Si O O O O O O O O O O Si O O O O Si O Si O Si O O O Si O O Si O Si Si O O O O O Si O O Si Si Si Si Si O O O O O O Si Si O O O Si Si Si Si O O O O O O Si Si O O O O O Hf O O Hf Hf O O O Hf Hf O Hf O Hf O O Hf O O O O O O O O O O Hf Hf O Hf O Hf Hf Hf O O Hf O O O O O O O O Hf O O O O O O Hf O O Hf O Hf Hf O Hf O Hf Hf Hf O O O O Mg Mg O Mg Mg O O", "tags": "01100000110010110111111101010010011001101110101111100110110000110000011012222112121222122211122222122121112111112111221112112121122211112221212211111111", "positions_angstrom": [[5.218, 5.362, 7.792], [1.438, 6.137, 11.434], [8.133, 3.689, 9.211], [4.324, 3.213, 5.904], [1.137, 1.319, 5.719], [6.629, 0.207, 5.922], [0.399, 10.289, 7.873], [4.559, 6.758, 7.233], [1.717, 5.554, 8.867], [2.299, 4.641, 16.387], [2.836, 3.386, 5.262], [2.194, 7.564, 6.449], [0.835, 8.064, 9.678], [7.838, 1.337, 8.039], [1.745, 3.897, 8.882], [9.762, 5.909, 9.817], [4.456, 1.588, 6.032], [9.153, 9.525, 9.544], [5.521, 9.228, 12.978], [9.952, 6.062, 14.489], [5.34, 5.438, 9.37], [4.048, 10.157, 9.12], [3.31, 1.077, 9.457], [7.352, 5.511, 12.999], [0.028, 6.51, 5.301], [2.117, 9.958, 15.94], [10.154, 7.907, 7.454], [0.826, 6.442, 9.986], [5.563, 3.87, 5.027], [4.366, 4.037, 7.326], [4.219, 2.376, 10.009], [4.326, 9.26, 6.081], [7.028, 4.199, 5.729], [9.469, 4.592, 8.89], [8.911, 9.991, 12.171], [3.38, 8.829, 8.445], [7.637, 2.713, 5.937], [4.425, 9.78, 10.646], [5.75, 2.526, 9.417], [1.472, 2.885, 5.998], [4.279, 4.98, 11.82], [7.84, 1.242, 10.526], [5.531, 8.868, 11.358], [0.607, 7.782, 6.131], [6.017, 8.125, 14.191], [0.201, 0.11, 6.252], [8.253, 10.161, 10.724], [5.116, 7.358, 11.119], [0.32, 0.31, 14.3], [6.921, 4.117, 13.694], [4.376, 2.158, 11.609], [1.792, 2.91, 7.59], [9.182, 0.542, 5.941], [5.36, 5.776, 10.944], [7.38, 2.234, 9.31], [9.522, 5.233, 7.35], [6.879, 5.393, 11.446], [3.092, 3.528, 9.726], [10.381, 8.952, 8.686], [7.81, 1.194, 6.437], [5.103, 0.162, 6.474], [3.623, 8.076, 7.02], [0.193, 3.576, 9.307], [9.359, 5.163, 15.821], [5.194, 0.178, 8.081], [0.514, 9.245, 5.417], [6.644, 5.122, 7.024], [0.252, 3.848, 5.525], [9.777, 5.136, 5.763], [1.775, 0.685, 14.893], [4.216, 1.974, 17.305], [8.309, 4.967, 5.042], [9.551, 7.656, 17.511], [5.64, 8.55, 20.128], [5.641, 5.831, 19.944], [2.143, 7.085, 21.526], [2.142, 5.832, 19.944], [5.64, 4.285, 16.206], [8.938, 5.845, 17.813], [5.638, 1.83, 21.517], [7.183, 1.746, 17.077], [3.888, 0.537, 21.882], [1.538, 3.1, 12.108], [7.389, 9.668, 20.414], [0.39, 4.423, 20.431], [2.137, 3.305, 20.135], [3.734, 8.716, 16.63], [7.386, 2.977, 21.951], [9.137, 1.83, 21.52], [9.139, 3.308, 20.139], [10.251, 7.598, 14.858], [0.484, 3.772, 16.174], [3.494, 4.0, 14.07], [7.389, 8.232, 21.948], [2.133, 0.582, 19.93], [9.144, 5.836, 19.95], [9.136, 0.583, 19.931], [2.142, 8.552, 20.127], [9.125, 10.023, 16.189], [0.387, 2.977, 21.953], [5.638, 0.579, 19.93], [7.15, 6.813, 17.166], [3.889, 4.42, 20.424], [8.88, 10.287, 14.124], [0.372, 4.869, 18.044], [5.721, 5.567, 17.786], [3.891, 8.234, 21.946], [2.429, 5.915, 17.908], [6.977, 2.8, 15.354], [2.192, 4.73, 12.699], [4.209, 6.966, 17.602], [2.925, 0.599, 13.743], [5.64, 7.084, 21.526], [4.1, 9.688, 18.309], [1.811, 2.197, 15.554], [0.172, 10.023, 18.204], [7.386, 0.535, 21.887], [3.893, 5.788, 21.899], [7.385, 9.929, 18.254], [9.835, 2.394, 16.938], [0.726, 5.045, 14.238], [3.89, 9.668, 20.41], [7.44, 4.562, 18.351], [3.923, 4.569, 18.324], [7.391, 5.789, 21.904], [5.151, 10.153, 16.043], [9.141, 8.555, 20.136], [1.892, 7.619, 16.988], [9.031, 0.765, 17.815], [5.64, 3.304, 20.132], [0.398, 5.789, 21.907], [2.136, 1.83, 21.518], [6.459, 6.727, 13.564], [3.826, 3.35, 15.972], [5.515, 0.631, 17.777], [5.272, 2.165, 14.637], [0.391, 9.67, 20.412], [0.385, 0.535, 21.887], [9.143, 7.087, 21.532], [0.342, 8.831, 16.568], [7.389, 4.422, 20.429], [7.988, 1.463, 14.29], [3.887, 2.978, 21.948], [0.394, 8.233, 21.946], [4.69, 7.869, 15.042], [7.762, 8.606, 16.793], [2.582, 1.549, 12.11], [8.904, 5.87, 13.261], [5.04, 3.482, 12.979], [4.811, 0.307, 14.227], [7.332, 8.875, 14.78], [6.929, 9.224, 10.69]]}, "run_times": ["melt and quench of 2 cells with the learned potential PET-MAD, 64 runs (152 atoms): 2,771 to 5,399 s each on 4 vCPUs (AMD EPYC, Intel Xeon).", "r²SCAN relaxation, 128 runs (152 atoms): 72 to 537 s each on 16 vCPUs (AMD EPYC, Intel Xeon).", "HSE06 single point, 4 runs (152 atoms): 340 to 747 s each on 16 vCPUs (AMD EPYC, Intel Xeon)."]}